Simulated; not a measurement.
{"formula": "KNaNbOF5", "space_group": "Pna2_1", "property": "Bader charges", "method": {"name": "r²SCAN, with Bader's analysis of the density", "program": "our DFT code", "known_error": "In our tests on over 100 crystals, our DFT code's and VASP's mean charges of an element differed by 0.01 e in the median, and by about 0.3 e at most, in perchlorates, where our DFT code's match a calculation with all the electrons."}, "notes": ["Sites are numbered by element in the order of the structure's list, and are given only where an element's atoms differ by 0.05 e or more.", "A Bader charge is not an oxidation state: in a salt it's usually smaller, and in an alloy it also counts how the atoms share the space.", "Our own script averages the atoms' charges, and gives any maximum of the density on a bond between two like atoms of a non-metal or metalloid to those atoms.", "The remaining notes are on the crystal's structure and ground state.", "In a wide-gap oxide of Ti, V, Nb, Ta, Mo or W, the gap in r²SCAN is typically 0 to 15% below the measured edge of absorption, by our tests."], "values": {"mean_charges_e": {"K": 0.91, "Na": 0.91, "Nb": 3.0, "O": -1.05, "F": -0.75}, "charges_of_unlike_sites_e": {"F1": -0.81, "F2": -0.75, "F3": -0.74, "F4": -0.74, "F5": -0.73}, "mean_basin_volumes_Å3": {"K": 19.4, "Na": 8.1, "Nb": 9.1, "O": 19.6, "F": 16.4}}, "structure": {"cell": {"a": 11.837, "b": 5.884, "c": 8.143}, "sites": [["K", "4a", 0.0402, 0.0331, 0], ["Na", "4a", 0.1374, 0.5508, 0.246], ["Nb", "4a", 0.1519, 0.5412, 0.7394], ["O", "4a", 0.2209, 0.902, 0.199], ["F", "4a", 0.003, 0.2842, 0.2762], ["F", "4a", 0.0467, 0.285, 0.705], ["F", "4a", 0.126, 0.647, 0.5152], ["F", "4a", 0.1396, 0.4641, 0.9727], ["F", "4a", 0.2116, 0.837, 0.8019]], "relaxed_in": "r²SCAN", "starting_structure": "a measured one from the Crystallography Open Database"}, "ground_state": {"method": "r²SCAN", "program": "our DFT code", "energy_above_hull_meV_per_atom": 4, "magnetic_order": "none"}, "notes_on_the_results": {"notes": ["The basins leave out 3% of the cell, where the density is under 0.001 electrons per bohr³."]}, "run_times": {"this_property": ["Our DFT code, r²SCAN single point with Bader charges (36 atoms, 80 k-points): 37 s on 16 vCPUs (AMD EPYC)."]}}